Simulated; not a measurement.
{"formula": "SrClF", "space_group": "P4/nmm", "property": "relaxed structure and ground state", "method": {"name": "LDA", "program": "dft", "in_general": "The crystal is relaxed with density functional theory in a plane-wave PAW code, using LDA, the local density approximation, with spin. DFT starts from a learned potential's guess (PET-MAD or PET-OMat) where that lies near the starting structure, and from the starting structure too where the guess goes far. A few collinear magnetic orders are tried wherever a moment survives, and the relaxation keeps the starting symmetry unless such an order lowers it. All this is at 0 K, for perfectly ordered crystals, without zero-point energy, spin–orbit coupling, a Hubbard U or long-range dispersion forces.", "caveats": ["Its PAW files were made for PBE, and in tests two programs' LDA formation energies typically differed by 0.01 eV per atom, and by 0.02 in oxides."]}, "values": {"volume_Å3_per_atom": 18.3, "density_g_per_cm3": 4.3, "formation_energy_eV_per_atom": -3.544, "band_gap_eV": 5.54, "least_direct_gap_eV": 5.54, "magnetic_order": "none"}, "structure": {"origin_choice": 2, "cell": {"a": 4.018, "c": 6.8}, "sites": [["Sr", "2c", 0.25, 0.25, 0.2018], ["Cl", "2c", 0.25, 0.25, 0.6437], ["F", "2a", 0.75, 0.25, 0]], "relaxed_in": "LDA", "starting_structure": "a measured one from the Crystallography Open Database", "before_relaxation": {"space_group": "P4/nmm", "origin_choice": 2, "cell": {"a": 4.126, "c": 6.958}, "sites": [["Sr", "2c", 0.25, 0.25, 0.2015], ["Cl", "2c", 0.25, 0.25, 0.6429], ["F", "2a", 0.75, 0.25, 0]]}}, "measured": ["Measured at an unlisted temperature: a = 4.126 Å and c = 6.958 Å (Sauvage, Acta Crystallographica B, 1974; COD 9013892). The relaxed volume is 7.3% smaller. In the measured cell, the relaxed fractional coordinates put every atom within 0.01 Å of its measured place."], "notes_on_the_results": {"notes": ["Relaxed SrClF: space group P4/nmm, 6 atoms in the primitive cell, 18.30 Å³ per atom, 4.30 g/cm³", "Neighbours: Sr has 4 F at 2.43 Å and 5 Cl (1 at 3.01 and 4 at 3.03 Å) [1 more Cl at 3.80 Å]. Cl has 5 Sr (1 at 3.01 and 4 at 3.03 Å). F has 4 Sr at 2.43 Å. The shortest Sr–Sr distance is 3.95 Å.", "Formation energy: −3.544 eV per atom, from fcc Sr (space group Fm-3m), Cl₂ molecules and F₂ molecules.", "Magnetism: no moments survive from a start with parallel spins.", "Band gap (LDA): 5.54 eV, direct, at Γ."]}, "run_times": {"this_calculation": ["LDA single point, 2 runs (6 atoms): 4 s (72 k-points, spin-polarised) and 5 s (384 k-points) on 4 vCPUs (Intel Xeon).", "LDA relaxation (6 atoms, 72 k-points, 6 steps): 5 s on 4 vCPUs (Intel Xeon).", "LDA single point with band energies, 2 runs (6 atoms, 96 k-points): 3 s (bands at 3 k-points) and 5 s (bands at 78 k-points) on 4 vCPUs (Intel Xeon).", "Together these used 88 vCPU-seconds."]}}